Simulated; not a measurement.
{"formula": "C3H6N8", "space_group": "P-1", "property": "spin–orbit splittings at the band edges", "method": {"name": "r²SCAN with spin–orbit coupling", "program": "dft", "known_error": "In our tests on 11 semiconductors with no atom heavier than tellurium, r²SCAN's split-off energies were typically 5% under the measured ones (in Carrier and Wei, arXiv:cond-mat/0403409), while its gaps are usually too narrow, and its spin splittings have had only one test against measurement (Sakano et al., arXiv:1205.3005)."}, "notes": ["The bands, and so the gap, were made self-consistent with spin–orbit coupling, with no atom moved.", "The crystal has an inversion, which with time reversal keeps every level twofold, so no band's spins are split.", "Coordinates of k are in the reciprocal axes of the conventional cell.", "The remaining notes are on the crystal's structure and ground state.", "In a crystal of molecules, the gap in r²SCAN+rVV10 was typically 35 to 45% narrower than by G₀W₀ in our tests."], "structure": {"cell": {"a": 6.129, "b": 6.952, "c": 7.858, "alpha": 78.02, "beta": 68.63, "gamma": 63.84}, "sites": [["C", "2i", 0.0259, 0.1654, 0.2531], ["C", "2i", 0.2319, 0.2941, 0.7869], ["C", "2i", 0.3226, 0.247, 0.0433], ["H", "2i", 0.1736, 0.292, 0.5467], ["H", "2i", 0.2051, 0.953, 0.5414], ["H", "2i", 0.2391, 0.746, 0.1954], ["H", "2i", 0.2849, 0.8753, 0.7415], ["H", "2i", 0.4296, 0.3466, 0.5293], ["H", "2i", 0.4308, 0.4934, 0.2126], ["N", "2i", 0.0446, 0.2464, 0.9117], ["N", "2i", 0.109, 0.2171, 0.0704], ["N", "2i", 0.1909, 0.159, 0.3287], ["N", "2i", 0.1957, 0.8598, 0.6613], ["N", "2i", 0.2607, 0.3388, 0.6088], ["N", "2i", 0.3864, 0.2123, 0.1918], ["N", "2i", 0.3909, 0.6454, 0.2401], ["N", "2i", 0.4012, 0.3025, 0.8607]], "relaxed_in": "r²SCAN+rVV10", "starting_structure": "a measured one from the Crystallography Open Database"}, "values": {"r²SCAN_gap_without_the_coupling_eV": 4.34, "r²SCAN_gap_with_the_coupling_eV": 4.34, "valence_top_at": "zone-boundary point k = (0.5, 0.5, 0.5)", "conduction_bottom_at": "near k = (0.35, 0.48, −0.27)", "valence_spin_splitting_meV": 0, "valence_spin_splitting_coefficient_α_eV_Å": 0, "conduction_spin_splitting_meV": 0, "conduction_spin_splitting_coefficient_α_eV_Å": 0}, "ground_state": {"method": "r²SCAN+rVV10", "program": "dft", "energy_above_hull_meV_per_atom": 246, "magnetic_order": "none"}, "notes_on_the_results": {"notes": ["Without the coupling, neither edge is a threefold level that lies clear of the other bands, so no split-off energy is given."]}, "run_times": {"this_property": ["r²SCAN single point, 2 runs (34 atoms): 6 s (32 k-points) and 10 s (144 k-points) on 16 vCPUs (AMD EPYC).", "r²SCAN single point with band energies, 3 runs (34 atoms, 32 k-points): from 6 s (bands at 53 k-points) to 14 s (bands at 155 k-points) on 16 vCPUs (AMD EPYC), summing to 27 s.", "r²SCAN+SOC single point with band energies (34 atoms, 32 k-points, with a search for the band edges over many further k-points): 16 s on 16 vCPUs (AMD EPYC).", "Together these used 16 vCPU-minutes."]}}